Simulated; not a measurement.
{"formula": "TiO2", "space_group": "Pbcn", "property": "point defect", "of": {"defect": "N on O's site"}, "method": {"name": "r²SCAN supercell at one k-point, searched from several starting structures in PBEsol, relaxed in VASP, given its energies by single points in our DFT code, corrected for its size, and set against HSE06's band edges", "program": "VASP 6.6.1 for the supercells' structures, with our DFT code for their energies, our DFT code for the band edges and the permittivity, and pydefect 0.10.1 for the correction", "known_error": "Twenty-four acceptors' levels were 0.26 eV from measured ones on average, and mostly too deep; formation energies were 0.5 eV off for Schottky and Frenkel pairs, nearly all in halides, and a like calculation of neutral oxygen vacancies was 0.8 eV off. All those tests but the oxygen vacancies' had VASP's energies for the supercells, and not our DFT code's. The cells weren't relaxed again in our DFT code, which would usually change the energies only slightly. A capture's relaxation and emission peak are more sensitive to that."}, "notes": ["Charges from +3 to −1 were calculated, in a supercell of 96 atoms whose images lie 10.6 Å apart. There, at one mean-value k-point, away from Γ, VASP relaxed 16 defect structures with PBEsol, and then, with r²SCAN, the best at each charge that the defect held. A relaxation stops, often at its first step in the second functional, once it is predicted to gain under 4 meV more in the first or 8 meV in the second, and that gain is counted. One that runs out of steps may have up to 50 meV left. The size correction (after Kumagai and Oba) uses a static permittivity of 31 to 88 by axis.", "The remaining notes are on the crystal's structure and ground state.", "A real form can lie above another if it is made at high pressure or temperature. DFT can also misrank two forms, as r²SCAN puts rutile above anatase, and hcp Co above bcc.", "In a wide-gap oxide of Ti, V, Nb, Ta, Mo or W, the gap in r²SCAN is typically 0 to 15% below the measured edge of absorption, by our tests."], "structure": {"cell": {"a": 4.545, "b": 5.513, "c": 4.894}, "sites": [["Ti", "4c", 0, 0.1757, 0.25], ["O", "8d", 0.2289, 0.1182, 0.5808]], "relaxed_in": "r²SCAN", "starting_structure": "a measured one from the Crystallography Open Database"}, "values": {"host_band_gap_eV": 4.19, "stable_charges": [3, 1, -1], "further_charges_may_be_stable": true, "transition_levels": [{"charges": "+3/+1", "above_valence_band_eV": 1.79, "below_conduction_band_eV": 2.4}, {"charges": "+1/-1", "above_valence_band_eV": 1.82, "below_conduction_band_eV": 2.37}], "formation_energy_with_fermi_level_at_valence_band_top_eV": {"+3": null, "+2": null, "+1": null, "0": 2.51, "-1": 4.25}, "formation_energy_with_fermi_level_in_mid_gap_eV": 2.15, "growth_for_these_energies": {"favours_the_defect": "most", "chemical_potentials_from_elements_at_0_K_eV": {"N": -1.03, "O": -3.55}, "in_equilibrium_with": ["N₂ gas at 1000 K and 1 bar", "solid TiN from the Materials Project"]}, "unpaired_electrons": {"+3": null, "+1": null, "-1": 0}, "capture_of_a_carrier": {"charge_before": 0, "captures": "electron", "zero_phonon_line_eV": 2.45, "relaxation_energy_eV": null, "mean_phonon_energy_meV": null, "huang_rhys_factor": null, "classical_barrier_to_nonradiative_capture_eV": null, "emission_peak_if_radiative_eV": null, "emission_width_at_300_K_eV": null}}, "ground_state": {"method": "r²SCAN", "program": "our DFT code", "energy_above_hull_meV_per_atom": 8, "magnetic_order": "none"}, "notes_on_the_results": {"notes": ["Aligned by the mean electrostatic potential, HSE06's valence-band top lies 0.61 eV below r²SCAN's, and its conduction-band bottom 0.56 eV above r²SCAN's, whose gap is 3.02 eV with the supercell's settings. Unless it is said below, a deep level stays put while those edges move, so its depth changes by that edge's shift.", "The formation energies and levels are from single points in our DFT code with r²SCAN, at the same k-point, on the structures that VASP relaxed: the perfect cell's and the defect's at charges of +3, +2, +1, 0 and −1, and also as the trapped hole distorts it. The elements' energies are our DFT code's too, as the chemical potentials are. The structures, the spins, the orbitals that decide which states count and the relaxation that follows a capture are VASP's. So are r²SCAN's own gap and band edges above, and the energy by which the perfect crystal traps a carrier, which therefore compares only roughly with the energies here.", "The level (+3/+1) takes more than one electron at once, but a charge between may be stable, so a negative U isn't shown. The level (+1/−1) takes more than one electron at once, but there the charge 0 lies 0.08 eV higher, so near that a negative U isn't shown.", "At a charge of −1, it has 3 Ti at 1.86 to 1.96 Å, where O had 3 Ti at 1.87 to 2.10 Å. At a charge of +1, it has 1 O at 1.45 Å and 2 Ti at 2.04 to 2.12 Å, where O had 3 Ti at 1.87 to 2.10 Å (of which 1 Ti is now 2.08 Å away), and lies 0.6 Å off the site. At a charge of +3, with two unpaired electrons and 60% of the atoms' spin on one N, it has 1 O at 1.25 Å, where O had 3 Ti at 1.87 to 2.10 Å (of which 3 Ti are now 2.25 to 2.65 Å away), and lies 1.0 Å off the site.", "At a charge of 0 the defect can capture an electron from the conduction-band bottom, which frees 2.45 eV. The energy that the atoms then give to phonons is too sensitive to the small forces that were left on the initial structure, so it isn't given, and nor is what follows from it. Any error in HSE06's gap passes into these energies. This capture is at the level (0/−1), 1.74 eV above the valence-band top and 2.45 eV below the conduction-band bottom. That isn't among the levels above, since the state at a charge of 0 misses being stable by 0.08 eV where it comes nearest. In that state, with one unpaired electron and 67% of the atoms' spin on one N, it has 3 Ti at 1.97 to 2.04 Å, where O had 3 Ti at 1.87 to 2.10 Å. The electron is taken from its band's edge, though by this method it first traps itself in this crystal, by 0.24 eV, which would lower the zero-phonon line by as much.", "N₂ and O₂ are taken as no richer than at 1000 K and 1 bar, and all else is at 0 K. With the Fermi level near enough to the valence-band top its energy is below zero, so it would form until it had pushed the Fermi level back.", "No charge more positive than +3 was calculated, though it may reach one, so a level may be missing, and the formation energy too high. Each charge's spin was chosen at a k-point that splits degenerate levels, and in PBEsol unless another came close there, so a higher one may be the true one. Only the nearest neighbours are listed, so longer bonds may be left out. In such a compound of Ti, HSE06's gap may be too wide as well as too narrow, and the levels' depths err with it. The edges' error also passes into the formation energies of charged states, and of those with a shallow or localised carrier.", "With two or more holes, this defect may have a lower structure than the search found, since the atoms around it can then bond or move in more ways than were tried. So the values that this is likeliest to change aren't given, and the others are for the structures that were found.", "The remaining notes are on the crystal's structure and ground state.", "The crystal lies 8 meV per atom above another structure of this formula, a measured one (COD 7206075) in space group I4_1/amd."]}, "run_times": {"this_property": ["Our DFT code, r²SCAN single point, 8 runs: from 7 s (12 atoms, 72 k-points) to 71 s (96 atoms, 1 k-point, spin-polarised) on 4 vCPUs, summing to 5.7 min.", "Our DFT code, HSE06 single point with band energies (12 atoms, 54 k-points, bands at 4 k-points): 35 s on 16 vCPUs (AMD EPYC).", "Our DFT code, r²SCAN single point with band energies, 2 runs (12 atoms, 192 k-points): 8 s (bands at 4 k-points) and 10 s (bands at 18 k-points) on 4 vCPUs.", "Our DFT code, r²SCAN DFPT Γ-point phonons, permittivity and Born charges with their ground state (12 atoms, 72 k-points, further k-points of its own for the field's response): 19 s on 16 vCPUs (AMD EPYC).", "pydefect, finite-size charge corrections, 27 runs: 2 to 4 s each on 4 vCPUs, summing to 68 s.", "Its runs, timed or not, include those on the perfect crystal, and any on an element, but not those behind its hull of competing phases."]}}